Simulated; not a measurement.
{"formula": "Zr3TaC4", "space_group": "Pm-3m", "property": "relaxed structure and formation energy", "method": {"name": "r²SCAN", "program": "dft", "known_error": "On alloys and other crystals with few anions or none in our tests, it missed measured formation enthalpies by 0.05 eV per atom and volumes by 1.5% on average. Its competing phases and elements may have used any of our builds. Put on one zero, their energies agreed within 0.13 meV per atom in nine of ten, but about one magnetic run in fifty ended in another state."}, "notes": ["A learned potential took the relaxation's first steps, and DFT finished it. No distortion of lower symmetry was looked for, except any that an order of spins or orbitals brings, so the crystal may be unstable against one.", "The values with spin–orbit coupling rest on a further run, with no atom moved. All the others leave it out.", "The hull is built from a list of measured and predicted phases of these elements, in the same method. Most of those were relaxed by a learned potential and then loosely by DFT, which in a few left the potential's cell as it was.", "In our tests the cohesive energies of 22 transition metals missed by 0.4 eV per atom on average, and a compound carries its elements' errors in proportion.", "The states at the Fermi level are averaged over about 0.1 eV.", "A label such as C1 counts that element's sites, in the structure's order.", "The formation energy is relative to ω-Zr (lower in r²SCAN than its usual form), bcc Ta and graphite."], "structure": {"cell": {"a": 4.64}, "sites": [["Zr", "3c", 0, 0.5, 0.5], ["Ta", "1a", 0, 0, 0], ["C", "1b", 0.5, 0.5, 0.5], ["C", "3d", 0.5, 0, 0]], "relaxed_in": "r²SCAN", "before_relaxation": {"source": "a calculated one, made by putting other elements into a structure from the Materials Project or the Crystallography Open Database and relaxing it with the learned potential PET-OMat", "space_group": "Pm-3m", "cell": {"a": 4.643}, "sites": [["Zr", "3c", 0, 0.5, 0.5], ["Ta", "1a", 0, 0, 0], ["C", "1b", 0.5, 0.5, 0.5], ["C", "3d", 0.5, 0, 0]]}}, "values": {"formation_energy_eV_per_atom": -0.934, "energy_above_hull_meV_per_atom": 26, "cohesive_energy_eV_per_atom": 7.87, "band_gap_eV": 0.0, "states_at_fermi_level_per_eV_per_atom": 0.2, "unenhanced_sommerfeld_coefficient_mJ_per_K2_per_mol_of_atoms": 0.47, "density_g_per_cm3": 8.35, "volume_Å3_per_atom": 12.49, "magnetic_order": "none", "formation_energy_with_spin_orbit_eV_per_atom": -0.932, "band_gap_with_spin_orbit_eV": 0.0, "states_at_fermi_level_with_spin_orbit_per_eV_per_atom": 0.2, "dimensions_of_bonding": 3, "is_polar": false, "nearest_neighbours_Å": {"Ta–C": 2.32, "Zr–C": 2.32}, "neighbours": {"Zr": "6 C at 2.32 Å, 8 Zr at 3.28 Å and 4 Ta at 3.28 Å [ZrC₆ octahedron]", "Ta": "6 C at 2.32 Å and 12 Zr at 3.28 Å [TaC₆ octahedron]", "C1": "6 Zr at 2.32 Å", "C2": "4 Zr at 2.32 Å and 2 Ta at 2.32 Å"}, "lowest_mixture_of_other_formulas": [{"formula": "Zr5TaC6", "space_group": "C2/m", "share_of_atoms": 0.5, "formation_energy_eV_per_atom": -0.979, "structure_is_from": "Alexandria"}, {"formula": "Zr2TaC3", "space_group": "C2/m", "share_of_atoms": 0.5, "formation_energy_eV_per_atom": -0.94, "structure_is_from": "our own calculations"}], "energy_above_that_mixture_meV_per_atom": 26}, "notes_on_the_results": {"notes": ["Through its 6 C, Zr shares edges with 8 Zr and 4 Ta, and corners with 6 Zr (Zr–C–Zr 180°). Through its 6 C, Ta shares edges with 12 Zr, and corners with 6 Ta (Ta–C–Ta 180°).", "Another structure of this formula, one from Alexandria in space group Cmmm, lies 25 meV per atom below the crystal. That structure has a formation energy of −0.959 eV per atom and 12.5 Å³ per atom, and is listed with 8 atoms in its primitive cell. On its own mesh of k-points, that structure's gap is zero in r²SCAN.", "No lower state came from starting with parallel spins."]}, "run_times": {"relaxation_and_ground_state": ["The learned potential PET-MAD, first guess at the structure, which DFT may not use (8 atoms): 13 s on 4 vCPUs (AMD EPYC).", "r²SCAN single point, 5 runs (8 atoms): from 6 s (500 k-points, light settings) to 10 s (864 k-points) on 4 vCPUs, summing to 37 s.", "r²SCAN relaxation (8 atoms, 500 k-points, 4 steps): 7 s on 4 vCPUs (Intel Xeon Platinum 8488C).", "r²SCAN single point with band energies (8 atoms, 500 k-points, bands at 85 k-points): 22 s on 4 vCPUs (AMD EPYC 7R43).", "r²SCAN single point with density of states (8 atoms, 256 k-points, 2,048-point k-mesh for the density of states): 10 s on 4 vCPUs (Intel Xeon Platinum 8488C).", "r²SCAN+SOC single point with density of states (8 atoms, 256 k-points, 2,048-point k-mesh for the density of states): 28 s on 4 vCPUs (AMD EPYC).", "Together these used 7.8 vCPU-minutes."]}}